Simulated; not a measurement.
{"formula": "SrInSnBi", "space_group": "Pmmm", "property": "orbital make-up of the electronic states", "method": {"name": "r²SCAN+rVV10, with Löwdin's projections of the states", "program": "our DFT code", "known_error": "In our tests on 61 crystals, our DFT code and VASP agreed within 0.05 eV on a centre and 1 point on a share nine times in ten, but another choice of orbitals often changes a share by 10 to 60% of itself, and typically moves a centre by 0.1 eV, or by 0.3 for an early metal's d and 0.7 for a metal's p."}, "notes": ["Our DFT code projects the states on free atoms' orbitals, made orthogonal by Löwdin's method, and our own script averages over energy, so counts and shares are approximate.", "A shell's centre is the mean energy of the middle 80% of its filled states, over all its element's atoms, and its marks are the means around their 10% and 90% points. Its count includes its share of the bonds, so a formally empty shell has one too.", "Energies are from the Fermi level, and states are counted down to −17 eV. A shell may have gaps between its marks, so its centre is a mean and needn't be a level. Weight in a distant band can pull a mark far out, and the centre too.", "Densities of states are of both spins, and are converged to about 5%, except beside narrow peaks and in dips. Those at the Fermi level are averaged over about 0.1 eV, so beside a steep edge they take in its tail.", "The rest of the states lies in shells that aren't named, such as most elements' outer s, or in no orbital, as between the atoms. Most metals' empty p shells aren't projected on, so their neighbours' counts and shares take in part of that weight.", "The empty d shell of Sr is projected on for the shares, and not for the counts.", "The d shell of Sr is wide enough to take in part of the neighbours' states, so its weight at the Fermi level can be too high.", "These states are calculated without spin–orbit coupling, which would split Bi 6p, In 5p and Sn 5p."], "values": {"filled_shells": {"In 5s": {"electrons_per_atom": 1.6, "centre_eV": -4.71, "lower_mark_eV": -7.0, "upper_mark_eV": -0.9}, "In 5p": {"electrons_per_atom": 1.9, "centre_eV": null, "lower_mark_eV": null, "upper_mark_eV": -0.5}, "Sn 5s": {"electrons_per_atom": 1.7, "centre_eV": -6.82, "lower_mark_eV": -8.2, "upper_mark_eV": -2.3}, "Sn 5p": {"electrons_per_atom": 2.7, "centre_eV": -2.37, "lower_mark_eV": -6.2, "upper_mark_eV": -0.4}, "Bi 6s": {"electrons_per_atom": 1.8, "centre_eV": -10.88, "lower_mark_eV": -11.5, "upper_mark_eV": -6.0}, "Bi 6p": {"electrons_per_atom": 3.5, "centre_eV": -2.49, "lower_mark_eV": -5.8, "upper_mark_eV": -0.7}}, "states_at_the_fermi_level_per_eV_per_atom": 0.4, "mean_states_per_eV_per_atom_in_ranges_from_the_fermi_level": {"−1.5 to 0 eV": 0.49, "−0.3 to 0 eV": 0.45, "0 to 0.3 eV": 0.4, "0 to 1.5 eV": 0.46}, "shares_at_the_fermi_level_percent": {"Sn 5p": 29, "Bi 6p": 21, "Sr 4d": 18, "In 5p": 16, "In 5s": 7, "Sn 5s": 3, "Bi 6s": 2, "the rest": 3}, "states_at_the_fermi_level_per_eV_per_atom_of_its_element": {"Sr 4d": 0.28, "In 5s": 0.11, "In 5p": 0.26, "Sn 5s": 0.045, "Sn 5p": 0.47, "Bi 6s": 0.039, "Bi 6p": 0.34}}, "structure": {"cell": {"a": 4.821, "b": 4.889, "c": 4.976}, "sites": [["Sr", "1a", 0, 0, 0], ["In", "1d", 0.5, 0, 0.5], ["Sn", "1g", 0, 0.5, 0.5], ["Bi", "1f", 0.5, 0.5, 0]], "relaxed_in": "r²SCAN+rVV10", "starting_structure": "a calculated one from the Alexandria database"}, "ground_state": {"method": "r²SCAN+rVV10", "program": "our DFT code", "energy_above_hull_meV_per_atom": 79, "magnetic_order": "none"}, "notes_on_the_results": {"notes": ["Part of In 5p lies far down, among the s bands, which pull its lower mark down to −9.0 eV, and can pull its centre too, which comes out at −2.81 eV, so neither is given as a value.", "Within 1.5 eV of the Fermi level the density of states, per eV and atom and averaged over about 0.1 eV, is highest (0.61) at −1.25 eV. Within 1.5 eV of the Fermi level it is lowest (0.34) at −0.85 eV."]}, "run_times": {"this_property": ["Our DFT code, r²SCAN+rVV10 single point with density of states, 2 runs (4 atoms, 392 k-points, 2,548-point k-mesh for the density of states): 14 to 18 s each on 16 vCPUs (AMD EPYC).", "Of these, the runs added for the analysis of the shells (methods run: r²SCAN+rVV10) used 4.8 vCPU-minutes.", "Of these, the runs added for the analysis of the Fermi level (methods run: r²SCAN+rVV10) used 3.7 vCPU-minutes.", "A calculation may also rest on runs that weren't added for it."]}}